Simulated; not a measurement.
{"formula": "CdZnTe2", "space_group": "Cm", "property": "point defect", "of": {"defect": "F on Te's site", "site": ["Te", "2a", 0.6753, 0, 0.5347]}, "method": {"name": "HSE06 supercell at one k-point, with the atoms held where r²SCAN+rVV10 left them after a search in PBEsol, and corrected for its size", "program": "VASP 6.6.1, with our DFT code for the band gap and the permittivities, and pydefect 0.10.1 for the correction", "known_error": "Twenty donors' levels were 0.13 eV from measured ones on average, but the eight deeper than 0.1 eV were 0.3 off and the worst 1.2."}, "notes": ["Only the nearest neighbours are listed, so longer bonds may be left out.", "The remaining notes are on the crystal's structure and ground state.", "The gap in r²SCAN+rVV10 is typically 20 to 30% too narrow, by our tests.", "With spin–orbit coupling a gap in r²SCAN+rVV10 is usually too narrow, so it needn't be nearer the real one than the gap without."], "caution": "Some of these results are doubtful; see the notes after them.", "structure": {"cell": {"a": 14.74, "b": 4.433, "c": 7.747, "beta": 99.74}, "sites": [["Cd", "2a", 0, 0, 0], ["Cd", "2a", 0.2449, 0, 0.7371], ["Zn", "2a", 0.4938, 0, 0.4858], ["Zn", "2a", 0.7488, 0, 0.2468], ["Te", "2a", 0.1938, 0, 0.0712], ["Te", "2a", 0.4383, 0, 0.7911], ["Te", "2a", 0.6753, 0, 0.5347], ["Te", "2a", 0.9306, 0, 0.3174]], "relaxed_in": "r²SCAN+rVV10", "starting_structure": "a calculated one from the Alexandria database"}, "values": {"host_band_gap_eV": 1.83, "stable_charges": [1, -1], "transition_levels": [{"charges": "+1/-1", "above_valence_band_eV": 1.17, "below_conduction_band_eV": 0.67}]}, "ground_state": {"method": "r²SCAN+rVV10", "program": "our DFT code", "energy_above_hull_meV_per_atom": 8, "magnetic_order": "none"}, "notes_on_the_results": {"notes": ["Charges from +1 to −1 were calculated, in a supercell of 48 atoms whose images lie 11.8 Å apart. There, at one mean-value k-point, away from Γ, VASP relaxed eleven defect structures with PBEsol, and then, with r²SCAN+rVV10, the best at each charge that the defect held. A relaxation stops, often at its first step in the second functional, once it is predicted to gain under 4 meV more in the first or 8 meV in the second, and that gain is counted. One that runs out of steps may have up to 50 meV left. The size correction (after Kumagai and Oba) uses a static permittivity of 10.5 to 10.6 by axis. Of three sites it is on the one that is lowest at a charge of +1, by 0.01 and 0.13 eV in PBEsol. Its other charges were started only there, and on another site its levels may differ. Of the four sites that Te has, only three were calculated.", "VASP then ran HSE06 on three of the defect's structures and on the perfect cell, with the atoms held. Those are the states that were stable in r²SCAN or might become so, and the hybrid hasn't tested any other charge. The valence-band top is the perfect cell's highest level, moved by r²SCAN's step from its k-point to the true top, and the gap of 1.8 eV is HSE06's by our DFT code. These values leave out spin–orbit coupling, which narrows the ground state's gap by 0.25 eV.", "As the Fermi level rises through the gap, the defect's charge goes from +1 to −1. (+1/−1) lies 1.17 eV above the valence-band top and 0.67 eV below the conduction-band bottom. It takes more than one electron at once (negative U), and there the charge 0 lies 0.46 eV higher.", "Counting from the valence-band top, the study from r²SCAN+rVV10's energies, in the same gap, has (+1/−1) at 0.94 eV.", "At a charge of +1, it has 1 Zn at 1.95 Å and 1 Cd at 2.31 Å, where Te had 2 Zn at 2.64 Å and 2 Cd at 2.81 Å (of which 1 Cd is now 3.65 Å away and 1 Zn is now 3.91 Å away), and lies 0.8 Å off the site. At a charge of −1, it has 2 Zn at 2.03 Å, where Te had 2 Zn at 2.64 Å and 2 Cd at 2.81 Å (of which 2 Cd are now 3.08 Å away), and lies 1.2 Å off the site, and 2 Cd atoms have moved 0.8 to 0.9 Å towards the defect's site.", "Another form of this crystal is 4 meV per atom lower, so this one may be unstable to a distortion that this supercell can't hold."]}, "run_times": {"this_property": ["Our DFT code, r²SCAN single point, 2 runs (8 atoms): 8 s (36 k-points) and 20 s (160 k-points) on 4 vCPUs (AMD EPYC).", "Our DFT code, r²SCAN single point with band energies, 3 runs (8 atoms): from 9 s (36 k-points, bands at 11 k-points) to 29 s (36 k-points, bands at 100 k-points) on 4 vCPUs (AMD EPYC), summing to 56 s.", "Our DFT code, HSE06 single point (8 atoms, 72 k-points): 2.2 min on 16 vCPUs (AMD EPYC).", "Our DFT code, r²SCAN DFPT Γ-point phonons, permittivity and Born charges with their ground state (8 atoms, 96 k-points, 432-point k-mesh for the density and further k-points of its own for the field's response): 3.7 min on 16 vCPUs (AMD EPYC).", "pydefect, finite-size charge corrections, 12 runs: 2 to 3 s each on 4 vCPUs, summing to 29 s.", "Its runs, timed or not, include those on the perfect crystal, and the semilocal search for the defect's structures."]}}